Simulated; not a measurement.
{"formula": "Bi2S3", "space_group": "Pnma", "property": "the elastic constants, and the bulk, shear and Young's moduli", "method": {"name": "small strains, starting from the crystal as relaxed in optB86b-vdW", "program": "VASP 6.6.1", "run_in": "optB86b-vdW", "as_run": ["VASP strained the relaxed crystal, in optB86b-vdW."], "by_quantity": ["bulk modulus: optB86b-vdW, Hill's mean"], "in_general": "The cell is strained slightly along each independent direction, its atoms are relaxed, and the elastic constants are read from the stresses, in the ground state's own method and magnetic order. The moduli are Hill's means for a dense polycrystal at 0 K. They say how a perfect crystal gives at first, and nothing of when it yields or breaks. Our DFT code, VASP or ABINIT gives the forces and stresses, and our own scripts fit the constants to them. Outside our DFT code they also relax the atoms, and they correct VASP's stress for its cutoff."}, "notes": ["VASP strained the relaxed crystal, in optB86b-vdW."], "structure": {"cell": {"a": 11.274, "b": 3.998, "c": 11.052}, "sites": [["Bi", "4c", 0.0078, 0.25, 0.1743], ["Bi", "4c", 0.336, 0.25, 0.9672], ["S", "4c", 0.0503, 0.25, 0.6296], ["S", "4c", 0.2169, 0.25, 0.3047], ["S", "4c", 0.3776, 0.25, 0.5571]], "relaxed_in": "optB86b-vdW", "starting_structure": "a measured one from the Crystallography Open Database"}, "values": {"bulk_modulus_in_GPa": 38, "shear_modulus_in_GPa": 20, "Young's_modulus_in_GPa": 51}, "notes_on_the_results": {"notes": ["Elastic constants in GPa (atoms relaxed under strains of about 1%, x along a and y in the plane of a and b): C₁₁ = 48.4, C₁₂ = 24.9, C₁₃ = 21.1, C₂₂ = 89.3, C₂₃ = 29.2, C₃₃ = 68.8, C₄₄ = 32.9, C₅₅ = 23.8, C₆₆ = 9.6.", "A polycrystal, by Hill's mean: bulk modulus 38.1 GPa, shear modulus 20.1 GPa, Young's modulus 51.3 GPa, Poisson's ratio 0.28."]}, "run_times": {"this_calculation": ["The learned potential PET-OMat, finite-difference Hessian to precondition DFT's relaxation, 7 runs (20 atoms): 11 to 14 s each on 4 vCPUs (AMD EPYC), summing to 89 s.", "VASP, optB86b-vdW relaxation in a fixed cell for the elastic constants, 7 runs (20 atoms, 40 k-points): from 4.1 min (2 steps) to 9.6 min (3 steps) on 32 vCPUs (AMD EPYC), summing to 43 min.", "Together these used 23 vCPU-hours."]}}